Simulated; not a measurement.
{"material": "amorphous B₀.₅Si₀.₅O₁.₅N₀.₁₇ on GaN", "family": "amorphous insulators on GaN and silicon carbide", "design": {"channel": "GaN", "host": "Si", "guest": "B", "share": 0.5, "nitrogen": 0.1}, "what": "one cell of amorphous B₀.₅Si₀.₅O₁.₅N₀.₁₇", "formula": "B24N8O72Si24", "method": "Quenched from the melt with the learned potential PET-MAD, which also gave the vibrations, and relaxed with its cell in r²SCAN (our DFT code). The gap with vibrations is from one snapshot, so its difference from the gap at rest is noisy. A gap is at Γ. It passes over one filled level for every 20 anions, and up to as many empty ones that are spread over fewer than ten atoms. The optical permittivity is from r²SCAN in VASP.", "check_against_measurements": {"summary": "Barriers for holes were compared with 18 photoemission values from three groups, mostly of simple oxides on GaN. A change of insulator within one group's values was 0.63 eV off, against 1.03 eV for predicting no change, but among the metal oxides alone it was hardly better than predicting no change. Barriers for electrons failed the same check (1.6 eV off, no better than no change), and oxynitrides, the interface's own dipole and the other properties are unchecked.", "properties": {"barrier for holes": {"bar": "missed, with an error in a change of 0.63 eV, where 0.5 was allowed and predicting no change gives 1.03", "least_change_taken_as_resolved": "0.65 eV"}}, "failed": {"barrier for electrons": "an error in a change of 1.63 eV, against a bar of 0.50 and 1.60 for predicting no change"}}, "caveats": ["The hybrid's gaps of these glasses can miss those of real films by about 2 eV either way. Silica's is 9.9 eV against a measured 8.9 (Afanas'ev and Stesmans, 2000), and MgO's barriers on GaN are 2.3 eV for holes and 0.1 for electrons, against a measured 1.2 and 2.8 (Supardan and colleagues, 2019)."], "caution": "Some of these results are doubtful; see the notes after them.", "quench_ps": 13.8, "partly_crystallised": false, "density_g_cm3": 2.102, "optical_permittivity_zz": 2.247, "gap_ev": {"r2scan": 5.479, "hse06": 6.488, "dielectric_dependent_pbe0": 9.141, "dielectric_dependent_pbe0_with_vibrations": 8.973}, "cations": {"B": {"anions_around": 3.042, "median_bond_angstrom": 1.374}, "Si": {"anions_around": 4.0, "median_bond_angstrom": 1.623}}, "largest_force_left_ev_angstrom": 0.049, "structure_from_learned_potential": {"lattice_angstrom": [[11.945, 0.0, 0.0], [0.0, 11.945, 0.0], [0.0, 0.0, 11.945]], "sites_fractional": [["O", 0.8992, 0.2191, 0.5335], ["O", 0.3793, 0.7271, 0.37], ["O", 0.7395, 0.4626, 0.7469], ["O", 0.8643, 0.8499, 0.1669], ["Si", 0.9286, 0.5059, 0.2877], ["O", 0.7027, 0.3298, 0.3405], ["O", 0.7567, 0.2315, 0.7126], ["B", 0.5663, 0.7281, 0.0922], ["B", 0.8641, 0.1767, 0.4332], ["O", 0.8559, 0.8568, 0.6483], ["O", 0.3231, 0.2217, 0.5076], ["O", 0.2987, 0.8897, 0.2531], ["Si", 0.3396, 0.8519, 0.3757], ["B", 0.8493, 0.7595, 0.591], ["O", 0.414, 0.7133, 0.7943], ["B", 0.5088, 0.4119, 0.6223], ["O", 0.785, 0.5033, 0.5583], ["O", 0.0888, 0.5527, 0.8707], ["O", 0.3985, 0.3183, 0.3211], ["B", 0.8942, 0.9575, 0.612], ["O", 0.4233, 0.9399, 0.4366], ["O", 0.4826, 0.2387, 0.8776], ["O", 0.4564, 0.3735, 0.7149], ["Si", 0.8733, 0.1831, 0.6621], ["O", 0.4103, 0.5721, 0.0036], ["Si", 0.1183, 0.4226, 0.1565], ["B", 0.5208, 0.554, 0.9771], ["O", 0.1649, 0.1483, 0.7877], ["Si", 0.6689, 0.1947, 0.117], ["N", 0.0336, 0.5381, 0.1907], ["O", 0.1166, 0.831, 0.6253], ["B", 0.9215, 0.9387, 0.4087], ["Si", 0.1303, 0.8427, 0.761], ["O", 0.6426, 0.8073, 0.1272], ["O", 0.5379, 0.5941, 0.4397], ["O", 0.4341, 0.0576, 0.2609], ["O", 0.264, 0.8398, 0.784], ["B", 0.5422, 0.5973, 0.5546], ["Si", 0.6549, 0.2026, 0.3619], ["O", 0.1677, 0.075, 0.5419], ["O", 0.9547, 0.0445, 0.9738], ["N", 0.1567, 0.0399, 0.9593], ["O", 0.4868, 0.6822, 0.6103], ["B", 0.4023, 0.6763, 0.6871], ["O", 0.4148, 0.5265, 0.2671], ["Si", 0.351, 0.6797, 0.0601], ["O", 0.6232, 0.9716, 0.374], ["O", 0.3071, 0.7601, 0.9583], ["O", 0.2981, 0.6387, 0.6526], ["Si", 0.452, 0.369, 0.8524], ["O", 0.7838, 0.1299, 0.0855], ["Si", 0.9923, 0.8722, 0.2035], ["O", 0.1913, 0.6956, 0.4966], ["B", 0.4802, 0.1645, 0.9639], ["O", 0.9272, 0.1961, 0.3399], ["B", 0.2013, 0.0114, 0.4563], ["Si", 0.5041, 0.0363, 0.3761], ["O", 0.9557, 0.9662, 0.5136], ["O", 0.3651, 0.3703, 0.1022], ["O", 0.722, 0.3069, 0.8952], ["O", 0.2201, 0.8859, 0.4619], ["N", 0.6032, 0.6331, 0.0237], ["N", 0.7567, 0.1201, 0.4222], ["O", 0.9326, 0.6792, 0.5803], ["Si", 0.101, 0.2628, 0.7525], ["B", 0.1698, 0.8004, 0.5345], ["O", 0.7628, 0.5244, 0.951], ["O", 0.1109, 0.365, 0.8368], ["B", 0.7482, 0.2189, 0.8273], ["Si", 0.8197, 0.0536, 0.9799], ["O", 0.0624, 0.7581, 0.2183], ["N", 0.17, 0.4339, 0.025], ["O", 0.249, 0.0901, 0.147], ["Si", 0.2636, 0.1198, 0.0151], ["Si", 0.6924, 0.4387, 0.8731], ["O", 0.2409, 0.6544, 0.1369], ["B", 0.7221, 0.6206, 0.9974], ["B", 0.281, 0.3615, 0.0074], ["B", 0.7386, 0.3712, 0.2359], ["N", 0.5306, 0.1686, 0.4301], ["O", 0.9999, 0.9273, 0.3282], ["O", 0.486, 0.3686, 0.5189], ["O", 0.7965, 0.7058, 0.0154], ["O", 0.2417, 0.248, 0.9985], ["O", 0.9785, 0.411, 0.372], ["O", 0.0678, 0.743, 0.8245], ["B", 0.0548, 0.012, 0.0205], ["Si", 0.3511, 0.408, 0.2298], ["O", 0.0534, 0.3071, 0.1982], ["B", 0.1217, 0.4504, 0.9137], ["Si", 0.839, 0.6121, 0.5007], ["O", 0.0572, 0.9553, 0.1196], ["O", 0.3925, 0.0903, 0.9781], ["O", 0.9692, 0.2342, 0.741], ["Si", 0.4307, 0.2709, 0.444], ["O", 0.4558, 0.7431, 0.1226], ["N", 0.5876, 0.507, 0.6211], ["O", 0.7668, 0.9288, 0.9883], ["O", 0.1502, 0.2875, 0.6277], ["O", 0.6957, 0.3276, 0.1383], ["O", 0.7715, 0.1154, 0.8699], ["O", 0.5707, 0.1594, 0.0334], ["O", 0.2192, 0.4288, 0.2493], ["O", 0.0838, 0.967, 0.7835], ["B", 0.7308, 0.0048, 0.3956], ["B", 0.1344, 0.053, 0.8416], ["B", 0.074, 0.6597, 0.9047], ["O", 0.8706, 0.0484, 0.6724], ["Si", 0.1017, 0.6562, 0.1388], ["O", 0.3229, 0.5501, 0.4737], ["O", 0.633, 0.1506, 0.2388], ["O", 0.8104, 0.924, 0.3864], ["O", 0.8167, 0.4539, 0.2275], ["N", 0.553, 0.4619, 0.9037], ["O", 0.3316, 0.3963, 0.9012], ["O", 0.757, 0.7223, 0.5298], ["B", 0.2691, 0.6234, 0.5424], ["B", 0.7052, 0.4907, 0.6426], ["O", 0.0621, 0.6905, 0.0136], ["O", 0.1285, 0.2548, 0.4106], ["B", 0.3287, 0.7702, 0.8478], ["Si", 0.1898, 0.2135, 0.5227], ["Si", 0.3038, 0.0265, 0.2465], ["Si", 0.415, 0.596, 0.3818], ["Si", 0.0263, 0.2905, 0.331], ["Si", 0.7678, 0.8247, 0.0751], ["O", 0.8823, 0.6024, 0.3732], ["O", 0.232, 0.058, 0.3592]]}, "structure_after_r2scan": {"lattice_angstrom": [[11.979, -0.271, 0.322], [-0.271, 11.941, -0.167], [0.322, -0.167, 12.153]], "sites_fractional": [["O", 0.8972, 0.2086, 0.535], ["O", 0.3962, 0.7404, 0.4072], ["O", 0.7349, 0.4504, 0.7315], ["O", 0.8587, 0.8408, 0.1618], ["Si", 0.9338, 0.5092, 0.287], ["O", 0.7023, 0.3419, 0.3405], ["O", 0.7592, 0.2196, 0.7166], ["B", 0.5652, 0.7282, 0.0778], ["B", 0.8549, 0.1805, 0.4354], ["O", 0.8682, 0.8466, 0.668], ["O", 0.3088, 0.2092, 0.475], ["O", 0.3174, 0.8721, 0.2684], ["Si", 0.3415, 0.8561, 0.3949], ["B", 0.8607, 0.753, 0.6026], ["O", 0.4241, 0.7386, 0.7854], ["B", 0.496, 0.4052, 0.6247], ["O", 0.7811, 0.503, 0.5482], ["O", 0.1176, 0.5306, 0.8741], ["O", 0.404, 0.3405, 0.32], ["B", 0.8945, 0.9458, 0.6179], ["O", 0.4056, 0.9622, 0.4534], ["O", 0.5173, 0.2302, 0.869], ["O", 0.4574, 0.3565, 0.7189], ["Si", 0.8767, 0.1764, 0.6634], ["O", 0.4088, 0.5775, 0.9722], ["Si", 0.1263, 0.422, 0.1592], ["B", 0.521, 0.5551, 0.959], ["O", 0.1502, 0.127, 0.7754], ["Si", 0.6588, 0.2066, 0.1205], ["N", 0.0424, 0.5383, 0.1901], ["O", 0.1172, 0.84, 0.6384], ["B", 0.9002, 0.9327, 0.4069], ["Si", 0.1331, 0.8338, 0.7716], ["O", 0.6409, 0.8057, 0.1202], ["O", 0.5389, 0.5858, 0.4405], ["O", 0.4218, 0.0666, 0.2742], ["O", 0.2667, 0.8505, 0.7865], ["B", 0.5464, 0.5857, 0.5524], ["Si", 0.6501, 0.2152, 0.3619], ["O", 0.1454, 0.0717, 0.5245], ["O", 0.9548, 0.071, 0.9836], ["N", 0.1528, 0.0592, 0.965], ["O", 0.5036, 0.6728, 0.615], ["B", 0.4135, 0.6884, 0.6846], ["O", 0.4102, 0.5507, 0.2732], ["Si", 0.3519, 0.6814, 0.0405], ["O", 0.6048, 0.9859, 0.378], ["O", 0.311, 0.7681, 0.9506], ["O", 0.3065, 0.6577, 0.6536], ["Si", 0.4639, 0.3516, 0.8522], ["O", 0.7741, 0.147, 0.0856], ["Si", 0.9839, 0.8742, 0.1971], ["O", 0.1863, 0.6951, 0.5135], ["B", 0.4889, 0.1645, 0.9572], ["O", 0.9193, 0.2001, 0.3416], ["B", 0.1811, 0.0023, 0.4434], ["Si", 0.4901, 0.0534, 0.3853], ["O", 0.9378, 0.9427, 0.5104], ["O", 0.3807, 0.3994, 0.1062], ["O", 0.7347, 0.3135, 0.8928], ["O", 0.2086, 0.8821, 0.4638], ["N", 0.6027, 0.6361, 0.0055], ["N", 0.7422, 0.1339, 0.4238], ["O", 0.938, 0.6701, 0.5874], ["Si", 0.1049, 0.2491, 0.7502], ["B", 0.1639, 0.8011, 0.5459], ["O", 0.7655, 0.5355, 0.927], ["O", 0.1301, 0.3396, 0.8455], ["B", 0.7537, 0.2188, 0.8305], ["Si", 0.8201, 0.068, 0.9858], ["O", 0.0621, 0.7675, 0.196], ["N", 0.1834, 0.4169, 0.0289], ["O", 0.2698, 0.0284, 0.1276], ["Si", 0.2725, 0.1112, 0.0236], ["Si", 0.6968, 0.4378, 0.8613], ["O", 0.2403, 0.6541, 0.1192], ["B", 0.7219, 0.6291, 0.976], ["B", 0.2973, 0.3504, 0.028], ["B", 0.7372, 0.3822, 0.2365], ["N", 0.5224, 0.1889, 0.4307], ["O", 0.9796, 0.917, 0.325], ["O", 0.4437, 0.3779, 0.5297], ["O", 0.7953, 0.7179, 0.9936], ["O", 0.2682, 0.2376, 0.0663], ["O", 0.9739, 0.4156, 0.3701], ["O", 0.0879, 0.7143, 0.8167], ["B", 0.0486, 0.0323, 0.0281], ["Si", 0.3556, 0.4268, 0.2341], ["O", 0.0555, 0.3076, 0.202], ["B", 0.1429, 0.4296, 0.9193], ["Si", 0.8468, 0.6123, 0.5007], ["O", 0.0403, 0.9731, 0.1228], ["O", 0.3931, 0.0963, 0.9561], ["O", 0.9711, 0.237, 0.7366], ["Si", 0.4188, 0.2833, 0.4372], ["O", 0.4541, 0.7413, 0.1066], ["N", 0.5851, 0.4924, 0.6123], ["O", 0.7725, 0.9398, 0.9962], ["O", 0.1592, 0.2755, 0.627], ["O", 0.6883, 0.3406, 0.1429], ["O", 0.776, 0.1194, 0.8757], ["O", 0.5583, 0.1679, 0.0436], ["O", 0.2216, 0.4328, 0.2514], ["O", 0.0754, 0.945, 0.819], ["B", 0.7134, 0.0181, 0.3982], ["B", 0.1273, 0.0466, 0.8508], ["B", 0.0897, 0.6376, 0.8999], ["O", 0.8816, 0.0424, 0.6745], ["Si", 0.1024, 0.6569, 0.1279], ["O", 0.318, 0.5567, 0.4801], ["O", 0.627, 0.1604, 0.2414], ["O", 0.79, 0.9377, 0.3876], ["O", 0.8218, 0.4619, 0.2266], ["N", 0.5572, 0.4568, 0.8956], ["O", 0.3449, 0.3529, 0.9155], ["O", 0.7731, 0.7249, 0.534], ["B", 0.2692, 0.6321, 0.5512], ["B", 0.7007, 0.482, 0.6334], ["O", 0.0618, 0.6732, 0.0045], ["O", 0.1154, 0.2615, 0.4133], ["B", 0.3344, 0.7856, 0.8422], ["Si", 0.1785, 0.2088, 0.5113], ["Si", 0.3043, 0.0049, 0.2456], ["Si", 0.4171, 0.6056, 0.394], ["Si", 0.0215, 0.2946, 0.3321], ["Si", 0.7677, 0.8285, 0.0687], ["O", 0.894, 0.6087, 0.374], ["O", 0.2062, 0.0361, 0.3403]]}, "notes_on_the_results": {"known_limit": "Against 12 measured cases on GaN and SiC, ten of this method's conduction edges were within about 0.8 eV, as often high as low. MgO's was about 3 eV too low, and that of an oxide of Al and Ti 1.5 eV too high. So a change in the barrier for electrons between insulators was no better than predicting none. "}, "run_times": ["r²SCAN and HSE06 on the channel's crystal in our DFT code (4 atoms): 11 s on 16 vCPUs (Intel Xeon).", "melt, quench and vibrations of the glass with PET-MAD, 6 runs (128 atoms): 2,780 to 3,045 s each on 4 vCPUs (AMD EPYC).", "r²SCAN relaxation of the glass in our DFT code, 6 runs (128 atoms): 94 to 428 s each on 16 vCPUs (AMD EPYC, Intel Xeon).", "levels of the glass in our DFT code, once with HSE06 and twice with dielectric-dependent PBE0, 6 runs (128 atoms): 265 to 539 s each on 16 vCPUs (AMD EPYC, Intel Xeon).", "melt and quench of the insulator on the channel with PET-MAD, 10 runs (310 atoms): 1,288 to 3,826 s each on 16 vCPUs (AMD EPYC).", "r²SCAN relaxation of the stack in our DFT code, 10 runs (400 atoms): 438 to 1,056 s each on 16 vCPUs (AMD EPYC, Intel Xeon)."]}